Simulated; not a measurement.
{"material": "amorphous Ta₈₀Ti₂₀ oxide", "nominal_atomic_percent": {"O": 70.59, "Ta": 23.53, "Ti": 5.88}, "how_its_cells_were_made": "The learned potential PET-MAD-S 1.6 cooled 6 melts of about 102 atoms (starting temperature 4100 to 4500 K) at 91 to 99 K/ps, with its pressure corrected to DFT's, to 45% of their starting temperature, and then to 300 K in a few ps. VASP, in r²SCAN+rVV10 without spin, then relaxed each glass's atoms and volume at 0 K. Springs kept the hot anions from pairing. So fast a quench leaves more disorder than a real glass has, and the composition may really crystallise or unmix.", "cell": "Number 6 of 6. One cell's values scatter about the glass's.", "atoms_in_the_cell": {"O": 72, "Ta": 24, "Ti": 6}, "structure": {"method": "A learned potential's quench, last relaxed in r²SCAN+rVV10 by our DFT code.", "cubic_cell_side_angstrom": 11.126, "positions_angstrom": {"O": [[3.5, 5.83, 6.92], [3.12, 3.95, 4.87], [5.55, 5.61, 5.04], [2.84, 0.93, 5.37], [0.13, 10.83, 0.85], [6.12, 2.36, 5.25], [8.09, 0.03, 10.25], [7.83, 6.66, 3.33], [6.62, 8.88, 11.11], [10.58, 0.38, 3.28], [0.23, 5.42, 3.65], [7.3, 6.94, 6.65], [5.06, 1.01, 7.01], [4.89, 9.8, 8.75], [7.75, 9.28, 3.24], [0.69, 9.11, 9.86], [8.44, 2.01, 7.13], [1.82, 0.3, 8.04], [10.04, 2.38, 0.82], [1.51, 6.34, 5.61], [6.46, 2.2, 9.02], [7.36, 8.36, 8.84], [1.41, 4.8, 8.02], [1.04, 9.57, 5.19], [4.28, 7.58, 10.71], [0.58, 5.04, 0.75], [2.95, 3.79, 1.87], [9.16, 6.19, 1.3], [6.32, 4.12, 2.82], [3.16, 7.95, 4.45], [7.2, 4.52, 7.2], [1.49, 3.24, 10.14], [9.75, 7.19, 7.22], [4.25, 2.07, 3.58], [3.5, 1.8, 9.73], [9.01, 8.97, 0.97], [4.97, 3.77, 6.94], [0.41, 7.77, 0.92], [9.51, 7.58, 10.08], [9.0, 3.98, 2.62], [6.87, 9.91, 6.81], [2.96, 10.0, 10.88], [9.58, 9.42, 8.43], [5.59, 5.93, 8.93], [0.3, 3.6, 5.76], [0.51, 3.03, 2.94], [9.81, 4.48, 7.82], [4.81, 7.77, 6.77], [2.28, 9.13, 2.16], [5.5, 7.92, 3.59], [4.92, 2.32, 0.86], [2.49, 6.45, 2.31], [6.91, 5.15, 0.24], [9.11, 5.14, 5.17], [6.49, 0.6, 2.64], [2.71, 2.79, 7.07], [5.47, 0.1, 11.0], [0.26, 6.24, 9.52], [10.34, 8.56, 3.41], [11.04, 0.53, 6.05], [3.95, 4.57, 10.71], [7.46, 2.55, 0.77], [0.1, 2.43, 8.25], [9.19, 9.58, 5.72], [9.5, 2.35, 4.85], [1.9, 1.59, 1.06], [3.19, 9.64, 6.58], [4.98, 6.37, 1.76], [5.22, 10.31, 4.83], [4.77, 9.44, 1.79], [9.61, 4.51, 10.45], [1.42, 7.99, 7.56]], "Ta": [[5.19, 5.88, 10.8], [6.65, 2.64, 7.09], [8.29, 9.17, 10.32], [2.87, 7.64, 6.3], [8.23, 8.62, 7.17], [4.09, 2.43, 5.54], [6.77, 1.31, 10.61], [4.75, 9.47, 10.59], [0.11, 1.46, 1.79], [1.89, 4.63, 6.21], [10.53, 10.08, 4.54], [1.48, 4.87, 2.32], [5.71, 2.33, 2.56], [1.29, 9.46, 0.53], [11.0, 7.97, 8.64], [3.08, 2.81, 0.17], [5.04, 10.25, 6.85], [6.13, 6.02, 3.33], [3.64, 7.9, 2.65], [10.17, 3.95, 4.09], [5.5, 5.85, 7.0], [8.52, 4.23, 0.82], [0.04, 4.22, 9.16], [6.02, 9.9, 3.2]], "Ti": [[8.76, 5.58, 6.82], [2.07, 2.0, 8.58], [8.92, 7.99, 2.47], [10.55, 6.52, 0.17], [10.22, 2.11, 6.53], [1.78, 10.97, 6.28]]}}, "density": {"method": "The volume that VASP's r²SCAN+rVV10 gave after the learned potential's quench.", "known_error": "It was 4% from the measured density (root mean square) in 45 oxide glasses and dense films.", "g_per_cm3": 6.97}, "thermal_conductivity": {"method": "Calculated by the harmonic theory of Allen and Feldman, in r²SCAN+rVV10 without spin, by our plane-wave PAW DFT code. That relaxed the cell's atoms again at its volume, to 0.003 eV/Å, and found its force constants by perturbation theory, at 500 eV and Γ. They were interpolated to 4×4×4 wavevectors, with the long-ranged forces of the Born charges. A mode's diffusivity sums its couplings to the others by the heat flux, and we gave that sum's delta function a Gaussian's standard deviation of 1.1 meV, which is four spacings of the lower half of the modes. The modes have Bose–Einstein statistics, and the structure is frozen at every temperature. Anharmonicity, the long free paths of sound waves, any electrons' heat and a film's interfaces are left out.", "known_error": "It usually reads low, and it failed its check on films. For about 55 bulk oxide glasses at room temperature, it gave a median 0.8 of the measured value, and 0.65 to 1.1 for eight in ten. About a quarter of those were measured as diffusivities, which we multiplied by our own heat capacities. For 19 oxide and nitride films the median was 0.8 too, but that range was 0.5 to 1.6, and it predicted the changes between one laboratory's films no better than assuming none. In–Zn and In–Ga–Zn oxides read 0.45 to 0.75, and no oxide of Hf or Zr could be checked. Other temperatures are nearly unchecked, and the cold values can be much lower still, as Si₃N₄'s was at 100 K.", "cautions": ["Some of these results are doubtful; see the notes after them."], "at_300_k_w_per_m_k": 0.751, "along_x_y_and_z_at_300_k_w_per_m_k": [0.748, 0.707, 0.798], "by_temperature_w_per_m_k": {"100 K": 0.383, "150 K": 0.519, "200 K": 0.619, "250 K": 0.694, "300 K": 0.751, "400 K": 0.827, "500 K": 0.873, "600 K": 0.902}, "notes_on_the_results": {"cautions": ["In this cell, some interpolated modes away from Γ are imaginary, and are left out."]}}, "dielectric_response": {"method": "Perturbation theory in r²SCAN+rVV10 by our DFT code, on a shifted 2×2×2 mesh, with the ions' part from the harmonic modes at Γ. One soft mode can dominate that part in a cell.", "known_error": "These weren't themselves checked against measurements. In 356 oxide cells both constants were a median 2% above those of a method in VASP, whose static constant erred by about 25% against measured oxides. That one was 1.6 to 1.8 times too high for five of nine films with much La or Zr, and only 0.4 to 0.6 of the four highest measured constants, those of Nb₂O₅, SrTa₂O₆, LaLuO₃ and a bismuth borate.", "electronic_dielectric_constant": 4.52, "static_dielectric_constant": 22.2, "mean_born_charges_e": {"O": -2.55, "Ta": 6.43, "Ti": 4.89}}, "run_times": ["r²SCAN+rVV10 relaxation, perturbation theory with a field and Allen–Feldman sums in our DFT code (102 atoms): 643 s on 16 vCPUs (AMD EPYC)."]}